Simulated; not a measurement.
{"formula": "WC", "space_group": "P-6m2", "property": "relaxed structure and ground state", "method": {"name": "PBEsol", "program": "dft", "in_general": "The crystal is relaxed with density functional theory in a plane-wave PAW code, using PBEsol, a GGA functional, with spin. DFT starts from a learned potential's guess (PET-MAD or PET-OMat) where that lies near the starting structure, and from the starting structure too where the guess goes far. A few collinear magnetic orders are tried wherever a moment survives, and the relaxation keeps the starting symmetry unless such an order lowers it. All this is at 0 K, for perfectly ordered crystals, without zero-point energy, spin–orbit coupling, a Hubbard U or long-range dispersion forces."}, "values": {"volume_Å3_per_atom": 10.29, "density_g_per_cm3": 15.81, "formation_energy_eV_per_atom": -0.236, "band_gap_eV": 0.0, "magnetic_order": "none"}, "structure": {"cell": {"a": 2.899, "c": 2.827}, "sites": [["W", "1a", 0, 0, 0], ["C", "1d", "1/3", "2/3", 0.5]], "relaxed_in": "PBEsol", "starting_structure": "a measured one from the Crystallography Open Database", "before_relaxation": {"space_group": "P-6m2", "cell": {"a": 2.906, "c": 2.838}, "sites": [["W", "1a", 0, 0, 0], ["C", "1d", "1/3", "2/3", 0.5]]}}, "measured": ["Measured at 300 K: a = 2.906 Å and c = 2.838 Å (Litasov et al., Journal of Applied Physics, 2010; COD 1501516). The relaxed volume is 0.9% smaller."], "notes_on_the_results": {"notes": ["Relaxed WC: space group P-6m2, 2 atoms in the primitive cell, 10.29 Å³ per atom, 15.81 g/cm³", "Neighbours: W has 6 C at 2.19 Å and 8 W (2 at 2.83 and 6 at 2.90 Å) [WC₆ trigonal prism]. C has 6 W at 2.19 Å.", "Formation energy: −0.236 eV per atom, from bcc W (space group Im-3m) and graphite (space group P6_3/mmc).", "Magnetism: no moments. No lower state came from starting with parallel spins.", "Band gap (PBEsol): none, so it is a metal. Its electrons could fill whole bands, but these overlap the next by at least 1.29 eV. The density of states at the Fermi level, averaged over about 0.1 eV, is 0.15 per eV per atom."]}, "run_times": {"this_calculation": ["PBEsol single point, 4 runs (2 atoms): from 2 s (8×8×8 k-mesh, spin-polarised) to 15 s (15×15×15 k-mesh, spin-polarised, light settings) on 4 vCPUs (Intel Xeon), summing to 30 s.", "PBEsol relaxation, 2 runs (2 atoms): 21 s (23×23×23 k-mesh, 4 steps) and 36 s (5,202 k-points, 6 steps) on 4 vCPUs (Intel Xeon).", "PBEsol single point with band energies (2 atoms, 14×14×14 k-mesh, bands at 696 k-points): 5 s on 4 vCPUs (Intel Xeon).", "Together these used 6.1 vCPU-minutes."]}}